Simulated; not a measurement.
{"formula": "GaMo4Te4S4", "space_group": "F-43m", "property": "electric field gradients and quadrupole couplings", "method": {"name": "r²SCAN", "program": "dft", "known_error": "In our tests on 74 crystals, none a known magnet or with a U, 83 quadrupole couplings lay typically 10% from the measured ones, but small ones can be far off, and in four salts with nearly degenerate d orbitals Fe's Mössbauer splittings were mostly 1.6 to 3 times too large."}, "notes": ["The gradients are for atoms at rest. Vzz is the tensor's principal value of largest size. A coupling is the size of eQVzz/h, for the isotope's tabulated quadrupole moment Q (Stone, IAEA, INDC(NDS)-0833, 2021).", "Spin–orbit coupling is left out, which can move the gradients at and beside Te. In our tests it moved some heavy elements' by next to nothing, and Bi's in Bi₂Se₃ by over half.", "The remaining notes are on the crystal's structure and ground state.", "r²SCAN can choose the wrong magnetic order, or give one to a crystal that really has none."], "caution": "The crystal's structure or ground state is in some doubt; see the notes after the results.", "values": {"sites": {"Ga": {"Vzz_1e21_V_per_m2": 0.62, "asymmetry": 0.31, "isotope": "69Ga", "quadrupole_coupling_size_MHz": 2.58, "highest_NQR_line_MHz": 1.31}, "Mo": {"Vzz_1e21_V_per_m2": -3.21, "asymmetry": 0.59, "isotope": "95Mo", "quadrupole_coupling_size_MHz": 1.71, "highest_NQR_line_MHz": 0.483}, "Te": {"Vzz_1e21_V_per_m2": 15.7, "asymmetry": 0.06}, "S": {"Vzz_1e21_V_per_m2": -5.37, "asymmetry": 0.18, "isotope": "33S", "quadrupole_coupling_size_MHz": 9.01, "highest_NQR_line_MHz": 4.53}}}, "structure": {"cell": {"a": 10.658}, "sites": [["Ga", "4a", 0, 0, 0], ["Mo", "16e", 0.4064, 0.4064, 0.4064], ["Te", "16e", 0.137, 0.137, 0.137], ["S", "16e", 0.6237, 0.6237, 0.6237]], "relaxed_in": "r²SCAN", "starting_structure": "a guess, made by putting other elements into another crystal's structure, and relaxing or resizing it with learned potentials"}, "ground_state": {"method": "r²SCAN", "program": "dft", "energy_above_hull_meV_per_atom": 0, "magnetic_order": "ferromagnetic", "kind_of_order_is_decided_in_this_method": false}, "notes_on_the_results": {"notes": ["By Löwdin's projections, S's p orbital along the axis of Vzz holds 1.52 electrons, and the two across it 1.40 each on average. These counts move charge from anions to cations, so they compare only between sites with like neighbours, and to about 0.03 electron. In our tests an imbalance of under 0.2 electron followed the gradient poorly.", "The gradients are those of the magnetic state, whose order, uneven filling of the orbitals or slight distortion can give a site a gradient or an asymmetry that the structure's symmetry forbids. Where it makes a site's atoms differ, the largest is given. Vzz runs from −3.21 to −2.55 at Mo. An NQR line leaves out the hyperfine field of that order, which would split it.", "The remaining notes are on the crystal's structure and ground state.", "The magnetic order is undecided, since no other order was obtained on this structure.", "A distortion to a lower symmetry strains the crystal by up to 0.9% and shifts atoms by up to 0.05 Å, which is averaged out in the structure that is given.", "In r²SCAN, a gap as narrow as this crystal's is often half the real one, or less."]}, "run_times": {"this_property": ["r²SCAN single point with electric field gradients (13 atoms, 128 k-points, spin-polarised): 35 s on 16 vCPUs (AMD EPYC).", "r²SCAN single point (13 atoms, 128 k-points, spin-polarised): 42 s on 16 vCPUs (AMD EPYC).", "Together these used 21 vCPU-minutes."]}}